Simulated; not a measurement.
{"formula": "Sc3RuAl2", "space_group": "P4/mmm", "property": "relaxed structure and formation energy", "method": {"name": "r²SCAN", "program": "dft", "known_error": "On alloys and other crystals with few anions or none in our tests, it missed measured formation enthalpies by 0.05 eV per atom and volumes by 1.5% on average. Its competing phases and elements may have used one too. Put on one zero, their energies agreed within 0.13 meV per atom in nine of ten, but about one magnetic run in fifty ended in another state."}, "notes": ["A learned potential took the relaxation's first steps, and DFT finished it. No distortion of lower symmetry was looked for, except any that an order of spins or orbitals brings, so the crystal may be unstable against one.", "The hull is built from a list of measured and predicted phases of these elements, in the same method. Most of those were relaxed by a learned potential and then loosely by DFT, which in a few left the potential's cell as it was.", "In our tests the cohesive energies of 22 transition metals missed by 0.4 eV per atom on average, and a compound carries its elements' errors in proportion.", "The states at the Fermi level are averaged over about 0.1 eV.", "A label such as Sc1 counts that element's sites, in the structure's order.", "The formation energy is relative to hcp Sc (ferromagnetic in r²SCAN, unlike the real metal; the moments lower that metal by about 40 meV per Sc atom), hcp Ru and fcc Al.", "Our list of phases has no other structure of this formula, so none was compared."], "values": {"formation_energy_eV_per_atom": -0.59, "energy_above_hull_meV_per_atom": 0, "cohesive_energy_eV_per_atom": 4.85, "band_gap_eV": 0.0, "states_at_fermi_level_per_eV_per_atom": 0.32, "unenhanced_sommerfeld_coefficient_mJ_per_K2_per_mol_of_atoms": 0.74, "density_g_per_cm3": 4.39, "volume_Å3_per_atom": 18.28, "magnetic_order": "none", "dimensions_of_bonding": 3, "is_polar": false, "nearest_neighbours_Å": {"Sc–Ru": 2.77, "Sc–Al": 2.92}, "neighbours": {"Sc1": "8 Al at 2.93 Å and 6 Sc (4 at 3.31 and 2 at 3.52 Å)", "Sc2": "4 Ru at 2.77 Å, 4 Al at 2.92 Å and 6 Sc (1 at 2.98, 4 at 3.31 and 1 at 3.52 Å)", "Ru": "8 Sc at 2.77 Å and 2 Al at 3.24 Å", "Al": "8 Sc (4 at 2.92 and 4 at 2.93 Å), 1 Ru at 3.24 Å and 4 Al at 3.31 Å"}, "shortest_distances_of_other_pairs_Å": {"Ru–Ru": 3.31}, "lowest_mixture_of_other_formulas": [{"formula": "Sc2RuAl", "space_group": "P4/mmm", "share_of_atoms": 0.5, "formation_energy_eV_per_atom": -0.622, "structure_is_by_analogy": true}, {"formula": "Sc2Al", "space_group": "P6_3/mmc", "share_of_atoms": 0.25, "formation_energy_eV_per_atom": -0.376, "structure_is_from": "the Materials Project"}, {"formula": "Sc2RuAl3", "space_group": "P6_3/mmc", "share_of_atoms": 0.25, "formation_energy_eV_per_atom": -0.698, "structure_is_from": "the Materials Project"}], "energy_above_that_mixture_meV_per_atom": -10}, "structure": {"cell": {"a": 3.31, "c": 10.011}, "sites": [["Sc", "1a", 0, 0, 0], ["Sc", "2g", 0, 0, 0.3513], ["Ru", "1d", 0.5, 0.5, 0.5], ["Al", "2h", 0.5, 0.5, 0.1766]], "relaxed_in": "r²SCAN", "before_relaxation": {"source": "a calculated one from the Alexandria database", "space_group": "P4/mmm", "cell": {"a": 3.311, "c": 10.067}, "sites": [["Sc", "1a", 0, 0, 0], ["Sc", "2g", 0, 0, 0.3501], ["Ru", "1d", 0.5, 0.5, 0.5], ["Al", "2h", 0.5, 0.5, 0.1755]]}}, "notes_on_the_results": {"notes": ["The relaxed crystal is itself among the listed phases, one from Alexandria.", "No lower state came from starting with parallel or opposed spins."]}, "run_times": {"relaxation_and_ground_state": ["The learned potential PET-MAD, first guess at the structure, which DFT may not use (6 atoms): 10 s on 4 vCPUs (AMD EPYC).", "r²SCAN single point, 10 runs: from 7 s (6 atoms, 288 k-points, light settings) to 35 s (12 atoms, 144 k-points, spin-polarised, light settings) on 4 vCPUs, summing to 2.8 min.", "r²SCAN relaxation (6 atoms, 384 k-points, 4 steps): 15 s on 4 vCPUs (AMD EPYC).", "r²SCAN single point with band energies (6 atoms, 392 k-points, bands at 205 k-points): 18 s on 4 vCPUs (Intel Xeon).", "Together these used 14 vCPU-minutes."]}}